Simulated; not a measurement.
{"formula": "Mg2Cu5Ga4", "space_group": "Fmmm", "property": "plasma frequency and Fermi velocity", "method": {"name": "r²SCAN", "program": "The DFT code and BoltzTraP2 26.3.1", "known_error": "In our tests on 28 metals, its plasma frequencies missed the measured ones by 13% in the median and were mostly too high, most of all in the magnets Fe and FeSn, at 1.7 and 2.6 times the measured."}, "notes": ["BoltzTraP2 interpolated the bands from 561 irreducible k-points. The sums over the Fermi surface are at 300 K, without spin–orbit coupling. The plasma frequency is Drude's, unscreened. All electrons are taken to have one mean free path λ, which isn't calculated. Correlations that make electrons heavier are left out."], "structure": {"cell": {"a": 4.977, "b": 8.781, "c": 15.918}, "sites": [["Mg", "8i", 0, 0, 0.3212], ["Cu", "4a", 0, 0, 0], ["Cu", "8e", 0.25, 0.25, 0], ["Cu", "8f", 0.25, 0.25, 0.25], ["Ga", "16m", 0, 0.1575, 0.1273]], "relaxed_in": "r²SCAN", "starting_structure": "a calculated one from the Alexandria database"}, "values": {"plasma_frequency_eV": 5.15, "rms_fermi_velocity_1e5_m_per_s": 7.6, "resistivity_times_mean_free_path_1e-16_ohm_m2": 15.0, "lowest_plasma_frequency_eV": 4.54, "highest_plasma_frequency_eV": 6.1, "resistivity_times_mean_free_path_along_best_axis_1e-16_ohm_m2": 10.2, "resistivity_times_mean_free_path_along_worst_axis_1e-16_ohm_m2": 21.2}, "ground_state": {"method": "r²SCAN", "program": "dft", "energy_above_hull_meV_per_atom": 103, "magnetic_order": "none"}, "notes_on_the_results": {"notes": ["The plasma frequency is 6.10 eV along b, 4.67 along a and 4.54 along c, with a root mean square of 5.15. On their own k-mesh, these sums have 0.28 states per eV and atom at the Fermi level.", "The resistivity times λ is 10.2 × 10⁻¹⁶ Ω m² along b, 18.4 along a and 21.2 along c, with a harmonic mean of 15.0."]}, "run_times": {"this_property": ["r²SCAN single point with band energies, 5 runs (11 atoms, 320 k-points): from 7 s (bands at 97 k-points) to 34 s (bands at 561 k-points) on 16 vCPUs, summing to 1.7 min.", "BoltzTraP2, band interpolation and Boltzmann transport, 3 runs (11 atoms, 5 bands): from 7 s (97 irreducible k-points) to 8 s (561 irreducible k-points) on 4 vCPUs (AMD EPYC), summing to 23 s.", "Together these used 28 vCPU-minutes."]}}